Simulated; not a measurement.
{"formula": "Ca2Pd4Ge3", "space_group": "Cmce", "property": "optical response and colour of a metal", "method": {"name": "r²SCAN", "program": "dft", "known_error": "In our tests on 21 metals, its reflectance near 633 nm missed the measured one by 4 percentage points in the median, but by 19 to 28 in copper, TiN and AuAl₂, and in an earlier test by 38 in VN."}, "notes": ["The spectrum is that of independent particles, without local fields or spin–orbit coupling. The free electrons' damping isn't calculated, but taken as 0.1 eV. The transitions between bands are smeared by 0.1 eV, and their lifetimes, which would smooth peaks and dips, are left out.", "A reflectance is a flat surface's at normal incidence, and the colour is that of its mirror reflection in daylight. They and ε are means over polarisations. The film is free-standing and has that mean ε, and the sunlight is AM1.5G. The sphere is far smaller than the wavelength, and a value for a range is a mean over photon energy.", "The lowest plasmon is taken as the first energy at which ε₁ rises through zero with an ε₂ under 2, or under 5 if that zero is sharp. The strongest peak of energy loss can lie far higher. Over 8 eV ε₁ often grazes zero, so the plasmon can be many eV wide, and another zero could have counted. Its energy hasn't been tested against measurement."], "structure": {"cell": {"a": 5.694, "b": 15.198, "c": 7.478}, "sites": [["Ca", "8f", 0, 0.1037, 0.4078], ["Pd", "8e", 0.25, 0.4309, 0.25], ["Pd", "8f", 0, 0.1789, 0.0139], ["Ge", "4a", 0, 0, 0], ["Ge", "8e", 0.25, 0.2633, 0.25]], "relaxed_in": "r²SCAN", "starting_structure": "a calculated one from the Alexandria database"}, "values": {"unscreened_plasma_energy_of_free_electrons_eV": 4.06, "least_unscreened_plasma_energy_over_polarisations_eV": 3.92, "polarisation_of_plasmon_and_onset": "none, as they are those of the mean ε", "lowest_plasmon_eV": 13.31, "interband_onset_eV": null, "reflectance_percent": {"450 nm": 44, "550 nm": 56, "633 nm": 62, "650 nm": 62}, "permittivity_at_633_nm": {"ε1": -8.1, "ε2": 14}, "interband_ε2": {"0.5 eV": 73, "0.75 eV": 52, "1 eV": 39, "1.25 eV": 29, "1.5 eV": 19, "2 eV": 13, "3 eV": 7.8, "5 eV": 6.7}, "plasmonic_quality_−ε1/ε2_at_633_nm": 0.58, "colour_CIELAB": {"L*": 80, "a*": 2, "b*": 12, "C*": 13}, "sunlight_absorbed_by_an_opaque_piece_percent": 37, "daylight_through_a_10_nm_film_percent": 38, "width_of_hyperbolic_range_eV": 0.0, "absorption_of_a_small_sphere_in_water_um2_per_um3": {"400 to 700 nm": 27, "700 to 1350 nm": 5.1}, "mean_interband_ε2_from_800_to_2500_nm": 40}, "ground_state": {"method": "r²SCAN", "program": "dft", "energy_above_hull_meV_per_atom": 52, "magnetic_order": "none"}, "notes_on_the_results": {"notes": ["The free electrons' plasma energy is 4.06 eV (4.0 along a, 4.2 along b and 3.9 along c). The mean ε₁ first rises through zero at 3.81 eV, but with an ε₂ of 6.8 that is too damped to count as a plasmon. The lowest zero that is sharp, or has little loss, is the plasmon at 13.31 eV.", "The mean ε₂ of the transitions between bands is already over 1 at 0.3 eV, the lowest energy that is looked at, so no onset is given. A clear window, in which it stays under 1 just above the plasmon, is looked for only where the plasmon lies under 5 eV.", "The absorption of a small sphere of it in water has no strong, clear peak between 0.5 and 5 eV, but rises to 57 μm² per μm³ by 5 eV. The sphere's plasmon needs ε₁ near −3.5 and a small ε₂.", "From 3.04 eV to 4.52 eV, ε₁ is negative for one polarisation and positive for another, and that is the widest of several such stretches. But to count as hyperbolic it has to be larger in size than ε₂ in both, and no such range is 0.05 eV wide. Within that stretch it comes nearest at 3.84 eV, where ε is −1.9 + 6.4i along a, 1.7 + 6.6i along b and 0.51 + 7.3i along c."]}, "run_times": {"this_property": ["r²SCAN single point with independent-particle optics (18 atoms, 192 k-points, 96-point k-mesh for the optics, 291 bands, k·p interpolation between the k-points): 1.7 min on 16 vCPUs (AMD EPYC)."]}}